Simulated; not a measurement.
{"formula": "TlCoNbS3", "space_group": "P2_1/m", "property": "magnetic ground state among collinear orders", "method": {"name": "r²SCAN", "program": "dft", "known_error": "On insulators without a U in our tests, it told rightly whether a magnet has a net moment or is an antiferromagnet in 124 of 135, missed measured ordered moments by 0.4 μB on average, and gave an order to 9 of 22 that really have none. Its competing phases and elements may have used any of our builds. Put on one zero, their energies agreed within 0.13 meV per atom in nine of ten, but about one magnetic run in fifty ended in another state."}, "notes": ["The moments are spins alone, and a site's is that within a sphere whose radius is about 0.4 of its atom's shortest bond.", "A label such as S3 counts that element's sites, in the structure's order.", "The values with spin–orbit coupling rest on a further run, with no atom moved and the spins started along c. All the others leave it out.", "r²SCAN's large moments can open a gap in a chalcogenide or pnictide of Fe, Co or Ni that is really a metal, as FeSe is, though a real gap may also be over twice as wide.", "r²SCAN puts the magnetic metals Cr, Fe and Co too low in energy beside many of their compounds, so this crystal's energy above the hull may be too high."], "caution": "Some of these results are doubtful; see the notes after them.", "values": {"magnetic_order": "antiferromagnetic", "kind_of_order_is_decided_in_this_method": false, "net_moment_μB_per_formula_unit": 0.0, "site_moments_μB": {"Co": [1.54, -1.54], "Nb": [0.35, -0.35], "S3": [0.08, -0.08]}, "with_spin_orbit": {"sizes_of_spin_moments_μB": {"Co": 1.53, "Nb": 0.34}}, "without_it_on_the_same_k_points": {"sizes_of_spin_moments_μB": {"Co": 1.54, "Nb": 0.35}}, "list_of_orders": [{"order": "the ground state's order (spins opposed in none of the Co–Co pairs at 2.59 Å, all at 7.91 Å and all at 8.02 Å)", "energy_meV_per_magnetic_atom": -2.7}, {"order": "spins opposed in none of the Co–Co pairs at 2.59 Å, all at 7.91 Å and none at 8.02 Å", "energy_meV_per_magnetic_atom": -1.6}, {"order": "parallel spins on Co with Nb opposed", "energy_meV_per_magnetic_atom": 0}, {"order": "spins opposed in none of the Co–Co pairs at 2.59 Å, none at 7.91 Å and all at 8.02 Å", "energy_meV_per_magnetic_atom": 0.3}, {"order": "spins opposed in all of the Co–Co pairs at 2.59 Å, all at 7.91 Å and none at 8.02 Å", "energy_meV_per_magnetic_atom": 138}]}, "structure": {"cell": {"a": 8.001, "b": 3.51, "c": 9.89, "beta": 116.21}, "sites": [["Tl", "2e", 0.2977, 0.25, 0.2915], ["Co", "2e", 0.0812, 0.25, 0.6067], ["Nb", "2e", 0.707, 0.25, 0.1758], ["S", "2e", 0.083, 0.25, 0.8339], ["S", "2e", 0.5504, 0.25, 0.8821], ["S", "2e", 0.7685, 0.25, 0.4374]], "relaxed_in": "r²SCAN", "starting_structure": "a calculated one from the Alexandria database"}, "ground_state": {"method": "r²SCAN", "program": "dft", "energy_above_hull_meV_per_atom": 34}, "notes_on_the_results": {"notes": ["By their coarse meshes of k-points, the list's energies can be several meV off.", "The crystal's relaxation moved far from the starting structure.", "The magnetic order is undecided, since the lowest states are too close to rank with confidence. One of them has a net moment of 1.1 μB per formula unit, and the values are for another. Spins are parallel out to 7.02 Å, and opposed in all of the Co–Co pairs at 7.90 Å and in all at 8.00 Å. The spins form (102) layers 1.3 to 1.9 Å apart, two up and two down.", "This is the lowest state found from 23 collinear starts. The list's distances and energies, per Co, are from rougher runs with fewer k-points, on the structure relaxed from parallel spins. With the two compared states relaxed and with the full k-points, this state lies 2.6 meV per Co below the state whose large Co spins are parallel. The list leaves out further states, from +30 up."]}}